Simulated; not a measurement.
{"material": "amorphous Al₆₅Si₃₅ oxynitride with 20% N", "family": "silicate glasses and oxynitrides", "design": {"base": "Si", "second": "Al", "second_percent": 65, "third": null, "third_percent": 0, "fourth": null, "fourth_percent": 0, "nitrogen": 20}, "nominal_atomic_percent": {"Al": 25.77, "N": 12.07, "O": 48.29, "Si": 13.87}, "method": "One cell of this glass, which learned potentials quenched from the melt and DFT then relaxed. One cell's values scatter about the glass's. Springs kept the hot anions from pairing. So fast a quench leaves more disorder than a real glass has, and the composition may really crystallise or unmix. VASP then calculated the cells in r²SCAN+rVV10 at one k-point, without spin. A learned potential proposes how the ions follow a strain or a field, and directions in which it slides are pinned. That can leave one cell's modulus a fifth too high. The moduli are Voigt's averages, an upper bound. Neighbours are counted within 1.32 times the cation's usual distance to its three nearest anions, and their means are over the cations. The mean bond length averages each kind of bond's median. The formation energy is from the elements' crystals and molecules, with no correction. The electrons' responses are plain r²SCAN's. The spectrum is of independent electrons on a finer mesh, with the empty bands raised by HSE06's shift. Tauc's line is fitted where α is 30,000 to 200,000 per cm, and no gap is given where it ends well below the cells' lowest transitions. The index is at 633 nm, from ε∞ in a finite field, with that spectrum's dispersion.", "check_against_measurements": {"summary": "Against measurements on dense films and bulk glasses of oxides and oxynitrides, this method's mean error, and its root-mean-square error in a change, were: density 1% low and 5% (45 cases); Young's modulus 18% low and 21% (29 cases); index 1% high and 3% (34 cases); dielectric constant κ 3% low and 37% (76 cases); Tauc gap 13% low and 23% (31 cases, and 1 with no value). Over amorphous materials of all sorts, they were 1% high and 2% for 50 bond lengths, and 1% high and 13% for 53 coordination numbers. No formation energy or thermal conductivity was compared.", "properties": {"density": {"bar": "met", "least_change_taken_as_resolved": "12%"}, "Young's modulus": {"bar": "missed, with an error in a change of 21% (23% among films), against a bar of 11% and 64% for predicting no change", "least_change_taken_as_resolved": "26%"}, "refractive index": {"bar": "missed, with an error in a change of 4.1% among films, against a bar of 3.5% and 19% for predicting no change", "least_change_taken_as_resolved": "7%"}, "dielectric constant κ": {"bar": "missed, with an error in a change of 37% (45% among films), against a bar of 15% and 90% for predicting no change", "least_change_taken_as_resolved": "45%"}, "Tauc gap": {"bar": "missed, with an error in a change of 23%, against a bar of 9% and 39% for predicting no change", "least_change_taken_as_resolved": "26%"}, "mean bond length": {"bar": "missed, with an error in a change of 2.7% among films, against a bar of 2% and 22% for predicting no change", "least_change_taken_as_resolved": "4%"}, "mean coordination number": {"bar": "missed, with an error in a change of 13% (15% among films), against a bar of 10% and 69% for predicting no change", "least_change_taken_as_resolved": "17%"}}}, "atoms_in_the_cell": {"Al": 26, "N": 12, "O": 49, "Si": 14}, "density_g_per_cm3": 2.857, "youngs_modulus_gpa": 123.189, "mean_coordination": 4.2, "mean_bond_length_angstrom": 1.773, "formation_energy_ev_per_atom": -2.686, "static_dielectric_constant": 7.71, "refractive_index": 1.689, "tauc_gap_ev": 5.548, "bulk_modulus_gpa": 72.834, "shear_modulus_gpa": 50.566, "electronic_dielectric_constant": 2.806, "hse06_gap_between_levels_at_gamma_ev": 5.057, "failures": [], "structure_from_the_learned_potential": {"cubic_cell_side_angstrom": 10.643, "positions_angstrom": {"Al": [[1.754, 7.008, 9.455], [2.389, 6.82, 1.609], [4.95, 0.709, 6.91], [7.261, 6.098, 2.255], [8.54, 5.621, 6.372], [2.594, 9.112, 7.535], [0.162, 3.795, 4.954], [3.025, 9.699, 0.094], [3.623, 6.075, 7.09], [10.172, 7.48, 2.786], [9.116, 9.602, 3.997], [6.325, 5.807, 7.731], [2.687, 0.066, 5.516], [6.272, 4.419, 4.68], [10.324, 10.22, 7.018], [2.424, 2.979, 6.261], [4.329, 2.094, 0.677], [7.477, 0.784, 1.819], [8.701, 1.461, 4.836], [2.72, 1.034, 8.771], [1.994, 3.661, 2.529], [5.459, 8.47, 7.736], [1.565, 4.099, 8.797], [6.188, 7.428, 4.934], [5.501, 8.918, 2.343], [8.88, 4.636, 9.214]], "N": [[0.261, 3.873, 2.063], [7.365, 9.191, 4.771], [6.755, 7.705, 1.35], [2.291, 5.322, 9.947], [9.364, 8.702, 7.373], [6.948, 4.454, 6.441], [1.986, 3.772, 4.483], [8.486, 2.407, 1.509], [4.87, 8.046, 3.77], [3.228, 1.418, 6.853], [8.303, 6.102, 8.215], [5.277, 6.971, 6.639]], "O": [[2.714, 7.389, 7.963], [9.2, 8.703, 1.973], [2.33, 7.943, 0.196], [4.872, 0.025, 5.261], [7.536, 10.206, 0.597], [2.524, 4.527, 7.218], [8.634, 0.461, 3.198], [6.089, 1.88, 7.474], [10.341, 3.796, 8.465], [8.711, 8.131, 10.043], [9.916, 5.112, 5.528], [2.964, 8.898, 5.538], [10.21, 8.286, 4.265], [9.507, 5.125, 0.065], [6.643, 6.001, 3.909], [7.781, 7.141, 5.903], [7.651, 3.463, 8.85], [2.327, 7.81, 3.053], [1.386, 10.124, 6.707], [4.641, 8.94, 0.735], [5.835, 7.712, 9.278], [6.848, 4.748, 1.246], [6.953, 3.406, 3.473], [8.718, 2.465, 6.658], [0.594, 6.511, 1.679], [6.82, 9.412, 7.284], [9.057, 6.011, 2.49], [2.207, 9.939, 9.129], [2.15, 0.715, 4.031], [2.937, 5.225, 2.599], [3.018, 6.378, 5.143], [1.834, 2.454, 9.073], [0.135, 6.999, 8.922], [4.304, 9.782, 7.719], [4.533, 4.318, 4.746], [4.497, 6.301, 0.432], [10.189, 0.941, 8.143], [3.826, 0.803, 10.239], [0.61, 2.686, 6.355], [6.079, 10.507, 2.86], [9.78, 2.648, 4.035], [0.415, 1.275, 2.129], [5.992, 2.058, 1.398], [9.583, 0.058, 5.469], [4.332, 3.657, 10.639], [6.996, 1.284, 5.037], [4.746, 5.306, 8.567], [2.888, 2.219, 1.951], [2.414, 10.272, 1.603]], "Si": [[3.306, 7.897, 4.323], [9.286, 7.535, 8.635], [7.064, 3.279, 1.862], [6.314, 10.576, 4.517], [7.229, 2.984, 7.363], [8.124, 8.735, 0.754], [9.943, 2.451, 2.34], [10.165, 5.247, 1.474], [5.456, 7.6, 0.167], [3.169, 4.987, 4.269], [7.977, 8.734, 6.381], [1.952, 0.853, 2.456], [3.98, 5.07, 10.041], [10.156, 2.401, 7.557]]}}, "structure_relaxed_by_dft": {"cubic_cell_side_angstrom": 10.596, "positions_angstrom": {"Al": [[1.75, 6.973, 9.421], [2.38, 6.797, 1.616], [4.937, 0.703, 6.904], [7.232, 6.066, 2.251], [8.515, 5.612, 6.34], [2.565, 9.06, 7.494], [0.165, 3.764, 4.922], [3.013, 9.656, 0.081], [3.605, 6.05, 7.049], [10.168, 7.444, 2.805], [9.062, 9.554, 3.941], [6.303, 5.806, 7.71], [2.721, 0.071, 5.5], [6.252, 4.394, 4.663], [10.277, 10.179, 6.988], [2.43, 2.961, 6.23], [4.302, 2.07, 0.674], [7.423, 0.798, 1.795], [8.645, 1.457, 4.824], [2.689, 1.025, 8.72], [1.997, 3.644, 2.502], [5.44, 8.445, 7.703], [1.554, 4.085, 8.752], [6.153, 7.407, 4.906], [5.456, 8.884, 2.32], [8.846, 4.621, 9.173]], "N": [[0.262, 3.839, 2.041], [7.301, 9.144, 4.721], [6.739, 7.672, 1.346], [2.282, 5.29, 9.918], [9.318, 8.665, 7.345], [6.928, 4.443, 6.417], [1.981, 3.745, 4.45], [8.447, 2.398, 1.479], [4.82, 7.994, 3.73], [3.222, 1.416, 6.836], [8.254, 6.088, 8.184], [5.254, 6.951, 6.602]], "O": [[2.704, 7.35, 7.937], [9.166, 8.676, 2.008], [2.33, 7.906, 0.203], [4.814, 0.033, 5.237], [7.503, 10.165, 0.582], [2.519, 4.507, 7.183], [8.568, 0.474, 3.181], [6.068, 1.869, 7.466], [10.297, 3.803, 8.41], [8.713, 8.092, 10.025], [9.887, 5.091, 5.498], [2.954, 8.845, 5.543], [10.166, 8.258, 4.282], [9.442, 5.117, 0.073], [6.6, 5.977, 3.89], [7.753, 7.12, 5.867], [7.635, 3.438, 8.823], [2.245, 7.772, 3.069], [1.379, 10.097, 6.666], [4.637, 8.903, 0.697], [5.848, 7.652, 9.22], [6.811, 4.742, 1.214], [6.931, 3.402, 3.442], [8.682, 2.453, 6.618], [0.598, 6.474, 1.665], [6.782, 9.409, 7.23], [9.022, 5.989, 2.5], [2.165, 9.888, 9.087], [2.148, 0.719, 4.027], [2.939, 5.212, 2.581], [3.001, 6.341, 5.13], [1.798, 2.437, 9.039], [0.139, 6.947, 8.877], [4.273, 9.742, 7.701], [4.517, 4.285, 4.746], [4.491, 6.266, 0.436], [10.13, 0.933, 8.121], [3.801, 0.788, 10.182], [0.617, 2.663, 6.321], [6.018, 10.475, 2.831], [9.735, 2.622, 4.012], [0.414, 1.237, 2.111], [5.961, 2.044, 1.382], [9.491, 0.037, 5.456], [4.325, 3.629, 10.596], [6.934, 1.296, 5.018], [4.732, 5.28, 8.528], [2.885, 2.2, 1.936], [2.45, 10.202, 1.62]], "Si": [[3.267, 7.857, 4.311], [9.249, 7.501, 8.598], [7.035, 3.272, 1.829], [6.259, 10.539, 4.487], [7.201, 2.977, 7.336], [8.102, 8.704, 0.764], [9.897, 2.419, 2.317], [10.119, 5.219, 1.473], [5.455, 7.557, 0.157], [3.159, 4.955, 4.253], [7.949, 8.719, 6.334], [1.952, 0.834, 2.451], [3.966, 5.039, 9.998], [10.118, 2.392, 7.527]]}}, "run_times": ["melt and quench on the learned potential PET-MAD-S 1.6, 6 runs (101 to 103 atoms): 6,941 to 7,217 s each on 4 vCPUs (AMD EPYC).", "r²SCAN+rVV10 relaxation in VASP, 6 runs (101 to 103 atoms): 163 to 253 s each on 16 vCPUs (AMD EPYC, Intel Xeon).", "r²SCAN response to a field in VASP, 4 runs (101 to 103 atoms): 486 to 743 s each on 16 vCPUs (AMD EPYC, Intel Xeon).", "r²SCAN+rVV10 force constants in VASP, 4 runs (101 to 103 atoms): 448 to 539 s each on 16 vCPUs (AMD EPYC, Intel Xeon).", "r²SCAN+rVV10 elastic constants in VASP, 6 runs (101 to 103 atoms): 481 to 776 s each on 16 vCPUs (AMD EPYC, Intel Xeon).", "HSE06 levels in VASP, 4 runs (101 to 103 atoms): 79 to 143 s each on 16 vCPUs (AMD EPYC, Intel Xeon).", "r²SCAN optical spectrum in VASP, 4 runs (101 to 103 atoms): 279 to 535 s each on 16 vCPUs (AMD EPYC, Intel Xeon)."]}